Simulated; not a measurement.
{"formula": "InGeSbO6", "space_group": "P4_2nm", "property": "band gap under pressure", "method": {"name": "r²SCAN, from cells of slightly less and more volume with the shape and atoms relaxed, at 0 K", "program": "dft", "known_error": "In our tests of r²SCAN on nine mostly stiff crystals without moments, the gap's dE/d ln V was on average 1.0 eV from the measured one and its dE/dP 7 meV per GPa, though a soft crystal's error per GPa can be many times that."}, "notes": ["The slopes leave out spin–orbit coupling, which can change them.", "The remaining notes are on the crystal's structure and ground state.", "The gap of an oxide of Zn, Cd, In or tetravalent Sn in r²SCAN is often half the real one."], "structure": {"cell": {"a": 4.662, "c": 9.251}, "sites": [["In", "2a", 0, 0, 0], ["Ge", "2a", 0, 0, 0.332], ["Sb", "2a", 0, 0, 0.667], ["O", "4c", 0.1801, 0.1801, 0.4937], ["O", "4c", 0.1976, 0.1976, 0.1817], ["O", "4c", 0.2089, 0.2089, 0.8224]], "relaxed_in": "r²SCAN", "starting_structure": "a calculated one from the Alexandria database"}, "values": {"gap_slope_with_pressure_meV_per_GPa": 51.7, "gap_slope_with_log_volume_eV": -10.8, "least_direct_gap_slope_with_log_volume_eV": -10.8, "hydrostatic_bulk_modulus_GPa": 209}, "ground_state": {"method": "r²SCAN", "program": "dft", "energy_above_hull_meV_per_atom": 46, "band_gap_eV": 1.53, "band_gap_with_spin_orbit_eV": 1.53, "magnetic_order": "none"}, "notes_on_the_results": {"notes": ["With 2% less and more volume (steps of 0.02 in ln V), and the shape and atoms relaxed, the pressure changes by +4.41 and −3.95 GPa, which is a bulk modulus of 209 GPa. Each 1% of volume changes a by 0.40% and c by 0.19%.", "The r²SCAN gap changes by +222 meV when squeezed and by −211 meV when stretched, so dE/d ln V is −10.82 eV and dE/dP is 51.7 meV per GPa.", "The gap stays direct, so the least direct gap has nearly the same slope."]}, "run_times": {"this_property": ["r²SCAN relaxation in a fixed cell, 5 runs (18 atoms, 192 k-points): from 9 s (1 step) to 17 s (4 steps) on 16 vCPUs (AMD EPYC), summing to 69 s.", "r²SCAN single point with band energies, 3 runs (18 atoms, 75 k-points, bands at 30 k-points): 17 to 19 s each on 4 vCPUs (AMD EPYC), summing to 53 s.", "Together these used 22 vCPU-minutes."]}}